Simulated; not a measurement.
{"formula": "Si3N4", "space_group": "Fd-3m", "property": "point defect", "of": {"defect": "N on Si's site", "site": ["Si", "8a", 0.125, 0.125, 0.125]}, "method": {"name": "r²SCAN supercell at one k-point, searched from several starting structures in PBEsol, corrected for its size, and set against HSE06's band edges", "program": "VASP 6.6.1, with our DFT code for the band edges and the permittivity, and pydefect 0.10.1 for the correction"}, "notes": ["N₂ is taken as no richer than at 1000 K and 1 bar, and all else is at 0 K.", "The remaining notes are on the crystal's structure and ground state.", "The gap in r²SCAN is typically 20 to 30% too narrow, by our tests."], "caution": "Some of these results are doubtful; see the notes after them.", "values": {"host_band_gap_eV": 4.75, "stable_charges": [1, 0, -1, -2, -3], "further_charges_may_be_stable": true, "transition_levels": [{"charges": "+1/0", "above_valence_band_eV": 2.01, "below_conduction_band_eV": 2.74}, {"charges": "0/-1", "above_valence_band_eV": 2.45, "below_conduction_band_eV": 2.3}, {"charges": "-1/-2", "above_valence_band_eV": 3.51, "below_conduction_band_eV": 1.24}, {"charges": "-2/-3", "above_valence_band_eV": 4.67, "below_conduction_band_eV": 0.08}], "formation_energy_with_fermi_level_at_valence_band_top_eV": {"+1": 8.1, "0": 10.11, "-1": 12.56, "-2": 16.07, "-3": 20.74}, "formation_energy_with_fermi_level_in_mid_gap_eV": 10.11, "growth_for_these_energies": {"favours_the_defect": "most", "chemical_potentials_from_elements_at_0_K_eV": {"N": -1.03, "Si": -1.24}, "in_equilibrium_with": ["N₂ gas at 1000 K and 1 bar"]}, "opposite_growth": {"chemical_potentials_from_elements_at_0_K_eV": {"N": -1.96, "Si": 0.0}, "in_equilibrium_with": ["elemental Si"], "adds_to_formation_energy_eV": 2.18}, "unpaired_electrons": {"+1": 0, "0": 1, "-1": 0, "-2": 1, "-3": 0}, "capture_of_a_carrier": {"charge_before": -1, "captures": "hole", "zero_phonon_line_eV": 2.45, "relaxation_energy_eV": 1.08, "mean_phonon_energy_meV": 50, "huang_rhys_factor": 21.5, "classical_barrier_to_nonradiative_capture_eV": 0.43, "emission_peak_if_radiative_eV": 1.37, "emission_width_at_300_K_eV": 0.64}}, "structure": {"origin_choice": 2, "cell": {"a": 7.73}, "sites": [["Si", "8a", 0.125, 0.125, 0.125], ["Si", "16d", 0.5, 0.5, 0.5], ["N", "32e", 0.2574, 0.2574, 0.2574]], "relaxed_in": "r²SCAN", "starting_structure": "a calculated one from the Open Quantum Materials Database"}, "ground_state": {"method": "r²SCAN", "program": "our DFT code", "energy_above_hull_meV_per_atom": 161, "magnetic_order": "none"}, "notes_on_the_results": {"notes": ["Charges from +1 to −3 were calculated, in a supercell of 84 atoms whose images lie 9.5 Å apart. There, at one mean-value k-point, away from Γ, VASP relaxed 19 defect structures with PBEsol, and then, with r²SCAN, the best at each charge that the defect held. A relaxation stops, often at its first step in the second functional, once it is predicted to gain under 4 meV more in the first or 8 meV in the second, and that gain is counted. One that runs out of steps may have up to 50 meV left. The size correction (after Kumagai and Oba) uses a static permittivity of 12.0. Of two sites it is on the one that is lowest at a charge of +1, by 0.41 eV in PBEsol. Its other charges were started only there, and on another site its levels may differ.", "Aligned by the mean electrostatic potential, HSE06's valence-band top lies 0.69 eV below r²SCAN's, and its conduction-band bottom 0.05 eV above r²SCAN's, whose gap is 4.02 eV with the supercell's settings. Unless it is said below, a deep level stays put while those edges move, so its depth changes by that edge's shift.", "At a charge of +1, it has 3 N at 1.43 Å, where Si had 4 N at 1.77 Å (of which 1 N is now 2.38 Å away), and lies 0.5 Å off the site. At a charge of 0, with one unpaired electron and 75% of the atoms' spin on two N, it has 3 N at 1.52 Å, where Si had 4 N at 1.77 Å (of which 1 N is now 2.36 Å away), and lies 0.4 Å off the site. At a charge of −1, it has 3 N at 1.56 Å, where Si had 4 N at 1.77 Å (of which 1 N is now 2.89 Å away), and lies 0.9 Å off the site. At a charge of −2, with one unpaired electron and 80% of the atoms' spin on two N, it has 2 N at 1.51 Å, where Si had 4 N at 1.77 Å (of which 2 N are now 2.14 to 2.90 Å away), and lies 1.0 Å off the site. At a charge of −3, it has 3 N at 1.66 to 1.93 Å, where Si had 4 N at 1.77 Å (of which 1 N is now 2.67 Å away), and lies 0.7 Å off the site.", "At a charge of −1 the defect can capture a hole from the valence-band top, which frees 2.45 eV. The atoms then move, by 2.2 amu^½ Å in mass-weighted distance, and give 1.08 eV to phonons, so the emission peaks at 1.37 eV. Of that relaxation, 0.24 eV is the correction for the cell's size, mostly for the ions' polarisation beyond it. The motion and its forces are only those within the cell. By the forces that set off that motion, the phonons' mean energy is 50 meV, and so the Huang–Rhys factor is 22. That makes the band 0.55 eV wide at half its height in the cold, and 0.64 eV at 300 K. The two states' parabolas cross 0.43 eV up, which is the classical barrier to capture without light. Any error in HSE06's gap passes into these energies. Stiff modes rule the phonons' mean energy, so the Huang–Rhys factor is a lower bound. In our tests in GaN, this method's emission peaks were 0.15 to 0.9 eV too low.", "That near the conduction-band bottom, and at so high a charge, (−2/−3) may not lie in the gap at all, given the error of the correction for the cell's size.", "A separate search, for the crystal's doping limits, found this defect lower, with a formation energy at the valence-band top of 7.31 eV at a charge of +3, 6.76 eV at +2, 11.79 eV at −1, 15.73 eV at −2, 20.13 eV at −3, 24.37 eV at −4 and 28.79 eV at −5, though perhaps on another site. So a stable charge or a level may be missing or wrong here.", "The size correction reaches 2.2 eV, so the energy at a charge of −3 is less sure. Only the nearest neighbours are listed, so longer bonds may be left out. HSE06 often makes so wide a gap too narrow, by a few tenths of an eV or, in the widest, by over 2 eV, so levels may lie further from one edge or both than is given, and one just inside the true gap may be missed. The edges' error also passes into the formation energies of charged states, and of those with a shallow or localised carrier.", "The remaining notes are on the crystal's structure and ground state.", "The crystal lies 161 meV per atom above another structure of this formula, a measured one (COD 2102550) in space group P6_3/m."], "on_the_method": {"known_error": "This sort of defect wasn't checked systematically, but donors' levels deeper than 0.1 eV were 0.4 eV from measured ones on average, and anion vacancies' 0.6 eV; formation energies were 0.5 eV off for Schottky and Frenkel pairs, nearly all in halides, and a like calculation of neutral oxygen vacancies was 0.8 eV off."}}, "run_times": {"this_property": ["Our DFT code, r²SCAN single point (14 atoms, 5×5×5 k-mesh): 6 s on 4 vCPUs (AMD EPYC).", "Our DFT code, HSE06 single point with band energies (14 atoms, 4×4×4 k-mesh, bands at 1 k-point): 15 s on 16 vCPUs (AMD EPYC).", "Our DFT code, r²SCAN single point with band energies (14 atoms, 6×6×6 k-mesh, bands at 4 k-points): 5 s on 4 vCPUs (AMD EPYC).", "Our DFT code, r²SCAN DFPT Γ-point phonons, permittivity and Born charges with their ground state (14 atoms, 5×5×5 k-mesh, further k-points of its own for the field's response): 12 s on 16 vCPUs (AMD EPYC).", "pydefect, finite-size charge corrections, 20 runs: 2 to 3 s each on 4 vCPUs (AMD EPYC), summing to 46 s.", "Its runs, timed or not, include those on the perfect crystal, and any on an element, but not those behind its hull of competing phases."]}}